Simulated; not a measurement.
{"formula": "LiPrO2", "space_group": "P2_1/c", "property": "point defect", "of": {"defect": "Pr vacancy"}, "method": {"name": "HSE06 supercell at one k-point, with the atoms held where r²SCAN left them after a search in PBEsol, and corrected for its size", "program": "VASP 6.6.1, with our DFT code for the band gap and the permittivities, and pydefect 0.10.1 for the correction", "known_error": "This sort of defect wasn't checked systematically, but donors' levels deeper than 0.1 eV were 0.3 eV from measured ones on average, and anion vacancies' 0.5 eV; it binds localised holes less deeply than our study in r²SCAN, by up to 2 eV in the widest gaps."}, "notes": ["Charges from +1 to −3 were calculated, in a supercell of 64 atoms whose images lie 9.5 Å apart. There, at one mean-value k-point, away from Γ, VASP relaxed 44 defect structures with PBEsol, and then, with r²SCAN, the best at each charge that the defect held. A relaxation stops, often at its first step in the second functional, once it is predicted to gain under 4 meV more in the first or 8 meV in the second, and that gain is counted. One that runs out of steps may have up to 50 meV left. The size correction (after Kumagai and Oba) uses a static permittivity of 15.1 to 19.5 by axis.", "At a charge of −1 or above, the vacancy's holes can bond the anions around it in many ways. So further starting structures brought those anions together, or moved one towards the empty site. The most promising new structures, if any, were also relaxed in r²SCAN, and count where it finds them clearly lower. A still lower one isn't ruled out. A real Pr ion may take a hole itself, and turn tetravalent, so a state or level that has holes on other atoms may not be real.", "Only the nearest neighbours are listed, so longer bonds may be left out.", "The remaining notes are on the crystal's structure and ground state.", "Pr is calculated as trivalent, with its 4f electrons held in the core, so their moment and levels are left out. Its PAW file is pslibrary's, regenerated with an added f projector that was set by agreement with VASP.", "Pr's filled 4f level can really lie above the anions' bands, and narrow the gap greatly.", "The gap in r²SCAN is usually too narrow, unless a real 4f level lies inside it."], "caution": "Some of these results are doubtful; see the notes after them.", "values": {"host_band_gap_eV": 4.96, "stable_charges": [1, -1, -3], "further_charges_may_be_stable": true, "transition_levels": [{"charges": "+1/-1", "above_valence_band_eV": 0.98, "below_conduction_band_eV": 3.98}, {"charges": "-1/-3", "above_valence_band_eV": 1.18, "below_conduction_band_eV": 3.77}]}, "structure": {"cell": {"a": 5.813, "b": 6.146, "c": 5.827, "beta": 102.26}, "sites": [["Li", "4e", 0.1638, 0.1418, 0.1888], ["Pr", "4e", 0.2989, 0.57, 0.1984], ["O", "4e", 0.0733, 0.6305, 0.7961], ["O", "4e", 0.4084, 0.2386, 0.9838]], "relaxed_in": "r²SCAN", "starting_structure": "a calculated one from the Materials Project"}, "ground_state": {"method": "r²SCAN", "program": "our DFT code", "energy_above_hull_meV_per_atom": 0, "magnetic_order_without_4f_moments": "none"}, "notes_on_the_results": {"notes": ["VASP then ran HSE06 on five of the defect's structures and on the perfect cell, with the atoms held. Those are the states that were stable in r²SCAN or might become so, and the hybrid hasn't tested any other charge. The valence-band top is the perfect cell's highest level, moved by r²SCAN's step from its k-point to the true top, and the gap of 5.0 eV is HSE06's by our DFT code. The 4f electrons of Pr are held in the core, so any band edge, level or trapping that they would bring is left out.", "As the Fermi level rises through the gap, the defect's charge goes from +1 to −1, then −3. (+1/−1) lies 0.98 eV above the valence-band top and 3.98 eV below the conduction-band bottom. It takes more than one electron at once (negative U), and there the charge 0 lies 0.31 eV higher. (−1/−3) lies 1.18 eV above the valence-band top and 3.77 eV below the conduction-band bottom. It takes more than one electron at once, but there the charge −2 lies 0.06 eV higher, so near that a negative U isn't shown.", "Counting from the valence-band top, the study from r²SCAN's energies, in the same gap, has (+1/−2) unsettled at 0.83 eV; (−2/−3) at 1.50 eV. That study's energy at a charge of −2 isn't plain r²SCAN's, whose self-interaction tends to spread a carrier. The trapped hole's energy is taken from its orbital, as calculated in the same structure without that carrier.", "At a charge of −3, one Li atom nearby moves 1.0 Å towards the site, and then has 3 O at 1.88 to 1.95 Å, while one other Li atom moves 0.5 Å towards the site. At a charge of −1, one Li atom nearby moves 1.9 Å towards the site, and then has 3 O at 1.87 to 2.04 Å, and two O have formed a bond of 1.51 Å. At a charge of +1, one O atom nearby moves 2.3 Å, into the empty site, and then has 2 O at 1.46 to 1.50 Å.", "At a charge of 0, HSE06 leaves a force of 1.2 eV/Å, net of any in the perfect cell, on an atom of a localised state that misses being stable by 0.31 eV, so that state might gain up to some tenths of an eV by relaxing. With self-interaction taken out, the study in r²SCAN traps a hole 1.50 eV from the valence-band top, at a charge of −2. Methods can differ by half an eV or more on such a carrier, even on one structure.", "The study in r²SCAN has these doubts, which the hybrid hasn't tested. With the Fermi level at the conduction-band bottom, Li on Pr's site and a distant vacancy of Li together cost 0.7 eV less, so there this vacancy may turn into such a pair.", "HSE06 often makes so wide a gap too narrow, by a few tenths of an eV or, in the widest, by over 2 eV, so levels may lie further from one edge or both than is given, and one just inside the true gap may be missed.", "The remaining notes are on the crystal's structure and ground state.", "Learned potentials relaxed some other structures of this formula and put them higher, and DFT didn't calculate them, so one may still be lower."]}, "run_times": {"this_property": ["Our DFT code, r²SCAN single point (16 atoms, 48 k-points): 10 s on 4 vCPUs (AMD EPYC).", "Our DFT code, HSE06 single point with band energies (16 atoms, 30 k-points, bands at 3 k-points): 73 s on 16 vCPUs (AMD EPYC).", "Our DFT code, r²SCAN single point with band energies (16 atoms, 90 k-points, bands at 4 k-points): 12 s on 4 vCPUs (AMD EPYC).", "Our DFT code, r²SCAN DFPT Γ-point phonons, permittivity and Born charges with their ground state (16 atoms, 48 k-points, 4×4×4 k-mesh for the field's response in a reduced basis, 128-point k-mesh for the sum of the electric susceptibility): 4.5 min on 16 vCPUs (AMD EPYC).", "pydefect, finite-size charge corrections, 60 runs: 1 to 5 s each on 4 vCPUs (AMD EPYC), summing to 3.0 min.", "Its runs, timed or not, include those on the perfect crystal, and the semilocal search for the defect's structures."]}}